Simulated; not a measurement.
{"formula": "Mn3TiO8", "space_group": "R-3m", "property": "refractive index and optical absorption", "method": {"name": "r²SCAN+U+rVV10 by independent particles, moved to HSE06's gap, without excitons, local fields, phonons or spin–orbit coupling", "program": "dft", "known_error": "We have no test on magnets, and in our tests on 54 other crystals with direct gaps over 1.2 eV, it missed the refractive index measured below the gap by 3% on average."}, "notes": ["In a magnet one shift for all transitions is crude, and those within an ion's own shell, which colour many such crystals, are missing. Local fields would lower the index and the absorption most for light polarised perpendicular to its layers. In our tests on four layered semiconductors, that index less the one within the layers was 0.2 to 0.6 too high, so a large birefringence may be half the real one, and a small one many times too small or of the wrong sign.", "The onsets share the error of HSE06's gap. In our tests on 44 magnetic insulators of 3d metals, HSE06 missed the measured gap, mostly an edge of absorption, by 0.7 eV on average, and was usually too wide.", "The remaining notes are on the crystal's structure and ground state.", "In our tests on oxides, the gap in r²SCAN with a U missed measured ones by 0.5 eV on average, and was about as often too wide as too narrow.", "r²SCAN+U+rVV10 can choose the wrong magnetic order, or give one to a crystal that really has none."], "structure": {"cell": {"a": 5.793, "c": 13.223}, "sites": [["Mn", "9d", 0.5, 0, 0.5], ["Ti", "3b", 0, 0, 0.5], ["O", "6c", 0, 0, 0.2382], ["O", "18h", 0.1626, 0.8374, 0.0952]], "relaxed_in": "r²SCAN+U+rVV10 (U = 1.7 eV on Mn and 1.4 eV on Ti)", "starting_structure": "a calculated one from the Alexandria database"}, "values": {"refractive_index_at_long_wavelengths": 2.43, "electronic_permittivity": 5.89, "refractive_index_at_589_nm": 2.57, "refractive_index_at_589_nm_by_polarisation": {"across c": 2.75, "along c": 2.15}, "birefringence_at_long_wavelengths": 0.516, "birefringence_at_589_nm": 0.6, "abbe_number": 13, "onset_of_direct_absorption_at_1_per_μm_eV": 3.48, "onset_above_band_gap_eV": 0.25, "onset_of_direct_absorption_at_10_per_μm_eV": 3.69, "direct_absorption_at_589_nm_per_μm": 0, "efficiency_of_an_ideal_solar_cell_0.5_μm_thick_by_direct_absorption_percent": 1.5}, "ground_state": {"method": "r²SCAN+U+rVV10", "program": "dft", "energy_above_hull_meV_per_atom": 122, "magnetic_order": "antiferromagnetic"}, "notes_on_the_results": {"notes": ["Every transition is moved up by 1.06 eV, which makes the least direct gap 3.31 eV, as in HSE06. The band gap in HSE06 is 3.23 eV, and without phonons nothing is absorbed between the two.", "The transition across r²SCAN+U+rVV10's least direct gap is weak: its Kane energy 2|p|²/m is 0.01 eV, as a mean over polarisations (0.02 across c and 0.00 along c). The first transition at that point whose mean Kane energy is 1 eV or more lies 2.16 eV higher.", "The polarisations' onsets lie close together: their spread, from where one reaches 1 per μm to where all do, is 0.07 eV.", "Up to 10 eV, the mean ε₂, smoothed by 0.1 eV, has peaks of 8.9 at 4.9 eV, 7.9 at 6.0 eV, 6.4 at 7.6 eV and 6.9 at 8.4 eV.", "The remaining notes are on the crystal's structure and ground state.", "Another structure of this formula, one from the Materials Project in space group P6_3mc, lies 62 meV per atom below the crystal."]}, "run_times": {"this_property": ["HSE06 single point with band energies (24 atoms, 36 k-points, bands at 5 k-points, spin-polarised): 94 s on 16 vCPUs (AMD EPYC).", "r²SCAN+U+rVV10 single point with independent-particle optics (24 atoms, 200 k-points, 206 bands, k·p interpolation between the k-points, spin-polarised): 79 s on 16 vCPUs (AMD EPYC).", "r²SCAN+U+rVV10 single point with independent-particle optics (24 atoms, 200 k-points, 1 k-point for the optics, 73 empty bands, spin-polarised): 26 s on 16 vCPUs (AMD EPYC).", "Together these used 53 vCPU-minutes."]}}